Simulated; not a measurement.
{"fragment": "cyclo[CCHCHCHCHCH]", "formula": "C6H5", "face": "Ti₅Si₃(0001)", "about": "Part of a network of reactions for the thermal atomic layer deposition of Ti5Si3 on itself. The slab was cut from the crystal at rev-vdW-DF2's lattice (a = 7.444, c = 5.105 Å), and is 7.7 Å thick, with its lowest 53% of atoms held and Si and Ti outermost. In rev-vdW-DF2 it had the lowest surface energy of 13 endings of 3 low-index faces that aren't polar, each in its smallest cell, at chemical potentials midway between those of the film's equilibria with its two neighbouring solids. It's a magnet in rev-vdW-DF2, with up to 0.3 μB on an atom, and the learned potentials that proposed its structures take no spin. In rev-vdW-DF2's tests of this slab with Cl, CO and an adatom, a finer k-mesh than the energies' moved an energy of adsorption by up to 0.005 eV (0.2%), and more held layers by 0.08 eV (3.8%), where the percentages are of those energies' mean size. The moments lie in the slab's held underside, and the calculated crystal has none. They vary by a few μB a cell with the method and the k-mesh, at little cost in energy. r²SCAN+rVV10 would make the clean slab a stronger magnet, and 10 meV an atom lower than without spin, but that state isn't used.", "method": "Plane-wave PAW DFT. rev-vdW-DF2 made the structures and vibrations, from starts that learned potentials proposed, and r²SCAN+rVV10, optB88-vdW and RPBE are single points on those structures. optB88-vdW is close kin to rev-vdW-DF2, so their agreement shows little, and RPBE has no dispersion, so it binds large fragments too weakly. A star marks what is adsorbed. Each fragment is alone in its cell on a clean face, where a film that grows is crowded and rough. Energies are electronic, with no zero-point energy unless they say so. The slab is Ti54Si36, with its lowest 48 atoms held, in a cell of 1.44 nm² by 25 Å, with a dipole correction. Its k-mesh is 2×2 shifted for structures and 3×3 shifted for energies, which are extrapolated from a Gaussian smearing of 0.2 eV. Each energy had a search for lower electronic states. rev-vdW-DF2's also tested for a magnet, and the other methods have spin only where it found one. Free molecules and solids were relaxed in rev-vdW-DF2 too, in cells and meshes of their own, and each method has one cutoff for them and the slab. Atoms count as bonded within 1.22 times the sum of their covalent radii plus 0.1 Å, and hollows of different stacking aren't told apart. Wavenumbers are with the slab held still, so by the reduced mass the stretch of a bond to one of its atoms is too low, by up to about half where that atom is much the lighter.", "search": "The learned potential PET-MAD relaxed 112 starts, which were made by docking it at random sites. It then tried 96 changes to the lowest. Another learned potential relaxed 144 more starts. DFT relaxed 5 of the proposed structures.", "known_errors": ["Against 9 binding energies of H, O and small molecules on Ru, Rh and Ir, derived from measurements, the mean absolute error was 0.33 eV (29% of the mean size) in rev-vdW-DF2, 0.49 (43%) in r²SCAN+rVV10, 0.33 (29%) in optB88-vdW and 0.29 (25%) in RPBE. In rev-vdW-DF2, all of them were too strong. RPBE's error is mostly that of NH₃ and two alkanes, which it binds too weakly or not at all. In rev-vdW-DF2, 7 differences between them of over 0.2 eV (0.61 on average) were 25% off, and 100% had the right sign. So rev-vdW-DF2 missed our pass mark (0.2 eV and 25%, with differences under 50% off and 85% right in sign). Trends between faces are barely tested. No measured case had a halogen, a precursor or a large ligand, or was on Mo or a compound.", "A random 75 early fragments were searched again, about three times as hard and from another seed. In rev-vdW-DF2 that found a state over 0.1 eV lower (3% of a mean formation energy) in 6 of them, by at most 0.8 eV. The larger ones among them had had about 50 to 65 starts on PET-MAD, where later ones have 112."], "first_starts_that_became_something_else_on_PET-MAD": {"cyclo[CCHCHCCHCH]* + H*": 4, "cyclo[CCHCCHCHCH]* + H*": 2, "cyclo[CCCHCHCHCH]* + H*": 2}, "formation_energy_eV": {"reaction": "6 CH4(g) → cyclo[CCHCHCHCHCH]* + 9.5 H2(g)", "rev-vdW-DF2": 4.94, "r²SCAN+rVV10": 5.84, "optB88-vdW": 5.05, "RPBE": 7.17, "range": "2.23 eV, 39% of their mean size (0.90 eV without RPBE)", "signs": "agree"}, "in_rev-vdW-DF2": {"bonded": "C to 3 Ti; C to 2 Ti (×2); C to 1 Ti (×3)", "bonds_to_the_slab_Å": {"C1–Ti(s)": [2.2, 2.2, 2.25], "C2–Ti(s)": [2.32, 2.33], "C4–Ti(s)": [2.38], "C6–Ti(s)": [2.39], "C8–Ti(s)": [2.38], "C10–Ti(s)": [2.32, 2.33]}, "own_bonds_Å": {"C1–C2": 1.44, "C2–C4": 1.43, "C4–C6": 1.41, "C6–C8": 1.41, "C1–C10": 1.44, "C8–C10": 1.43}, "bader_charge_e": -1.32, "bader_charges_e": {"C1": -0.66, "C2": -0.27, "C4": -0.11, "C6": -0.1, "C8": -0.11, "C10": -0.27}, "work_function_eV": {"clean": 4.54, "with_it": 4.18}, "d_band_centre_of_the_bonded_atoms_when_clean_eV": 0.95, "moment_of_the_cell_μB": {"clean": 2.07, "with_it": 0.77}, "largest_move_of_a_slab_atom_Å": 0.53, "wavenumbers_cm-1": "129 160 182 252 290 319 400 433 562 582 593 715 728 773 805 883 914 960 994 1017 1129 1133 1236 1336 1348 1375 1431 1460 2776 2776 3098 3103 3114", "poses_and_their_eV_above_it_on_the_structures_mesh": [["C to 3 Ti; C to 2 Ti (×2); C to 1 Ti (×3)", 0.0], ["C to 1 Si and 2 Ti; C to 1 Ti (×4); C to 3 Ti; H to 1 Ti", 0.21], ["C to 3 Ti; C to 1 Ti (×3); C to 2 Ti", 0.35], ["C to 3 Ti; C to 2 Ti; C to 1 Ti (×3)", 0.35]], "structure_Å": "C1 0.00 0.00 1.30; C2 -1.22 -0.63 1.73; H3 -2.19 -0.07 1.71; C4 -1.22 -1.91 2.36; H5 -2.17 -2.39 2.62; C6 0.00 -2.55 2.65; H7 0.00 -3.54 3.10; C8 1.22 -1.91 2.37; H9 2.17 -2.39 2.62; C10 1.22 -0.63 1.73; H11 2.19 -0.07 1.72; Ti(s) 0.00 -2.02 0.32; Ti(s) -1.47 0.63 -0.21; Ti(s) 1.47 0.63 -0.20"}, "doubts": ["Some of these results are doubtful; see the notes after them."], "notes_on_the_results": {"doubts": ["It has no spin in r²SCAN+rVV10, which would make the slab a stronger magnet. Its energy includes rev-vdW-DF2's change with spin less the clean slab's, of -0.02 eV.", "It had the program's warning on its electronic state: unconfirmed state."]}, "run_times": ["a search for a fragment's poses with the learned potential PET-MAD (101 atoms): 1,121 s on 16 vCPUs (AMD EPYC).", "relaxations with a learned potential, and not DFT (101 atoms): 28 s on one shared H100.", "rev-vdW-DF2 relaxation of a slab, 6 runs (90 to 101 atoms): 360 to 4,065 s each on 16 vCPUs (AMD EPYC, Intel Xeon).", "rev-vdW-DF2 single point on a slab, with a search for lower electronic states, 4 runs (90 to 101 atoms): 38 to 9,352 s each on 16 vCPUs (AMD EPYC, Intel Xeon).", "r²SCAN+rVV10 single point on a slab, with a search for lower electronic states, 2 runs (90 to 101 atoms): 334 to 402 s each on 16 vCPUs (Intel Xeon).", "optB88-vdW single point on a slab, with a search for lower electronic states (90 atoms): 889 s on 16 vCPUs (AMD EPYC).", "RPBE single point on a slab, with a search for lower electronic states (90 atoms): 1,175 s on 16 vCPUs (AMD EPYC).", "rev-vdW-DF2 single point on a slab, with a search for lower electronic states (101 atoms): 1,011 s on 32 vCPUs (Intel Xeon).", "rev-vdW-DF2 force constants of an adsorbate by finite differences in the DFT code, 2 runs (101 atoms): 1,003 to 5,595 s each on 16 vCPUs (AMD EPYC, Intel Xeon).", "optB88-vdW single point on a slab, with a search for lower electronic states (101 atoms): 844 s on 32 vCPUs (Intel Xeon).", "RPBE single point on a slab, with a search for lower electronic states (101 atoms): 998 s on 32 vCPUs (Intel Xeon)."]}